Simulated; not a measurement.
{"formula": "CaGeN2", "space_group": "I-42d", "property": "point defect", "of": {"defect": "Ge vacancy"}, "method": {"name": "r²SCAN supercell at one k-point, searched from several starting structures in PBEsol, corrected for its size, and set against HSE06's band edges", "program": "VASP 6.6.1, with our DFT code for the band edges and the permittivity, and pydefect 0.10.1 for the correction", "known_error": "This sort of defect wasn't checked systematically, but donors' levels deeper than 0.1 eV were 0.4 eV from measured ones on average, and anion vacancies' 0.6 eV; formation energies were 0.5 eV off for Schottky and Frenkel pairs, nearly all in halides, and a like calculation of neutral oxygen vacancies was 0.8 eV off."}, "notes": ["Charges from +4 to −4 were calculated, in a supercell of 64 atoms whose images lie 10.5 Å apart. There, at one mean-value k-point, away from Γ, VASP relaxed 57 defect structures with PBEsol, and then, with r²SCAN, the best at each charge that the defect held. A relaxation stops, often at its first step in the second functional, once it is predicted to gain under 4 meV more in the first or 8 meV in the second, and that gain is counted. One that runs out of steps may have up to 50 meV left. The size correction (after Kumagai and Oba) uses a static permittivity of 12 to 21 by axis.", "At a charge of −2 or above, the vacancy's holes can bond the anions around it in many ways. So further starting structures brought those anions together, or moved one towards the empty site. The most promising new structures, if any, were also relaxed in r²SCAN, and count where it finds them clearly lower. A still lower one isn't ruled out.", "Only the nearest neighbours are listed, so longer bonds may be left out.", "The remaining notes are on the crystal's structure and ground state.", "A real form can lie above another if it is made at high pressure or temperature. DFT can also misrank two forms, as r²SCAN puts rutile above anatase, and hcp Co above bcc.", "The gap in r²SCAN is typically 20 to 30% too narrow, by our tests."], "caution": "Some of these results are doubtful; see the notes after them.", "values": {"stable_charges": null, "transition_levels": null, "formation_energy_with_fermi_level_at_valence_band_top_eV": null, "formation_energy_with_fermi_level_in_mid_gap_eV": null}, "structure": {"cell": {"a": 5.419, "c": 7.157}, "sites": [["Ca", "4a", 0, 0, 0], ["Ge", "4b", 0, 0, 0.5], ["N", "8d", 0.3295, 0.25, 0.125]], "relaxed_in": "r²SCAN", "starting_structure": "a calculated one from the Materials Project"}, "ground_state": {"method": "r²SCAN", "program": "our DFT code", "energy_above_hull_meV_per_atom": 7, "magnetic_order": "none"}, "notes_on_the_results": {"notes": ["The band edges are HSE06's, by our DFT code, 4.0 eV apart. Aligned by the mean electrostatic potential, HSE06's valence-band top lies 0.51 eV below r²SCAN's, and its conduction-band bottom 0.15 eV above r²SCAN's, whose gap is 3.37 eV with the supercell's settings. Unless it is said below, a deep level stays put while those edges move, so its depth changes by that edge's shift.", "The defect's levels aren't settled, since the perfect crystal itself gains by the distortion that the defect sets off.", "What follows is what came out all the same, and none of it is settled. Started from the distortion around one of the defect's states, the perfect supercell falls by 0.12 eV in PBEsol, and each state's energy may hold a gain of that kind. As the Fermi level rises through the gap, the defect's charge goes from +4 to +2, then 0, then −3, then −4. (+4/+2) lies 0.49 eV above the valence-band top and 3.53 eV below the conduction-band bottom. It takes more than one electron at once, but there the charge +3 lies 0.09 eV higher, so near that a negative U isn't shown. (+2/0) lies 1.35 eV above the valence-band top and 2.68 eV below the conduction-band bottom. It takes more than one electron at once, but there the charge +1 lies 0.06 eV higher, so near that a negative U isn't shown. (0/−3) lies 2.32 eV above the valence-band top and 1.71 eV below the conduction-band bottom. It takes more than one electron at once (negative U), and there the charge −1 lies 0.14 eV higher and −2 lies 0.20 eV higher. (−3/−4) lies 2.54 eV above the valence-band top and 1.48 eV below the conduction-band bottom: its hole traps itself on a single N (one with 3 Ca and 1 Ge neighbours). That comes from the closed shell's own orbital, counted from the band edge, which avoids the self-interaction that spreads such a carrier. This level moves with that edge, so HSE06's shift is no part of its depth.", "At a charge of −4, its 4 nearest N (at first 1.87 Å away) move about 0.3 Å outwards. At a charge of 0, one N atom nearby moves 2.3 Å, into the empty site, and then has 2 N at 1.32 to 1.34 Å. At a charge of +2, one N atom nearby moves 2.2 Å, into the empty site, and then has 2 N at 1.31 to 1.34 Å. At a charge of +4, one N atom nearby moves 2.1 Å, into the empty site, and then has 2 N at 1.32 to 1.38 Å, while one other N atom moves 1.6 Å towards the site, and 4 atoms have between them formed 3 N–N bonds of 1.32 to 1.38 Å. At a charge of −3 the defect has the trapped hole. 55% of its orbital is on one N, with 23% in all on three more N nearby. The first N's bond to Ge, of 1.79 Å, lengthens by 0.04 Å, and its 3 bonds to Ca, of 2.26 to 2.36 Å, lengthen by between 0.07 and 0.14 Å.", "Formation energy, not settled: 5.56 eV with the Fermi level in mid-gap (1.89 eV at the valence-band top and −1.05 eV at the conduction-band bottom), with a chemical potential, counted from the element at 0 K, of −0.02 eV for Ge, in equilibrium with solid CaGe₂ from the Materials Project and solid Ca₂GeN₂ from the Materials Project. By these energies the crystal can't form from N₂ at 1000 K and 1 bar (−1.03 eV for N), so the growth that needs the least of that gas is taken, whether or not it is the best. Where the energy is below zero, the defect would form until it had moved the Fermi level.", "At a charge of −1 the defect can capture a hole from the valence-band top, which frees 2.46 eV. Its luminescence isn't settled, since its levels aren't, so these numbers are only for information. The atoms then move, by 1.8 amu^½ Å in mass-weighted distance, and give 0.77 eV to phonons, so the emission peaks at 1.69 eV. Of that relaxation, 0.26 eV is the correction for the cell's size, mostly for the ions' polarisation beyond it. The motion and its forces are only those within the cell. By the forces that set off that motion, the phonons' mean energy is 83 meV, and so the Huang–Rhys factor is 9.3. That makes the band 0.60 eV wide at half its height in the cold, and 0.62 eV at 300 K. The two states' parabolas cross 0.92 eV up, which is the classical barrier to capture without light. Any error in HSE06's gap passes into these energies. This capture is at the level (0/−1), 2.46 eV above the valence-band top and 1.57 eV below the conduction-band bottom. That isn't among the levels above, since the state at a charge of −1 misses being stable by 0.14 eV where it comes nearest. In that state, with one unpaired electron and 58% of the atoms' spin on one N, one N atom nearby moves 2.3 Å, into the empty site, and then has 2 N at 1.40 Å.", "The remaining notes are on the crystal's structure and ground state.", "The crystal lies 7 meV per atom above another structure of this formula, one from our own calculations in space group Pca2_1."]}, "run_times": {"this_property": ["Our DFT code, r²SCAN single point (8 atoms, 5×5×5 k-mesh): 6 s on 4 vCPUs (AMD EPYC).", "Our DFT code, HSE06 single point with band energies (8 atoms, 75 k-points, bands at 1 k-point): 15 s on 16 vCPUs (AMD EPYC).", "Our DFT code, r²SCAN single point with band energies (8 atoms, 6×6×6 k-mesh, bands at 4 k-points): 7 s on 4 vCPUs (AMD EPYC).", "Our DFT code, r²SCAN DFPT Γ-point phonons, permittivity and Born charges with their ground state (8 atoms, 5×5×5 k-mesh, further k-points of its own for the field's response): 15 s on 16 vCPUs (AMD EPYC).", "pydefect, finite-size charge corrections, 67 runs: 2 to 5 s each on 4 vCPUs, summing to 3.0 min.", "Its runs, timed or not, include those on the perfect crystal, and any on an element, but not those behind its hull of competing phases."]}}